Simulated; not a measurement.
{"material": "ZrC on AlP(001)", "family": "semiconductors under one contact", "design": {"semiconductor": "AlP", "face": "(001)", "contact": "ZrC"}, "name": "ZrC on AlP(001)", "semiconductor": "AlP", "semiconductor_face": "(001)", "contact": "ZrC", "contact_structure": "rock salt", "contact_space_group": "Fm-3m", "spin": "none, so any magnetic order is left out", "terminating_element": null, "segregated_element": null, "method": "Periodic cells of alternating semiconductor and contact, each with two interfaces and its own orientation of the contact, which takes the strain. The learned potential PET-MAD chose each cell's endings and arrangement. Our DFT code then relaxed all but the semiconductor's middle in r²SCAN (PAW, 480 eV). A barrier joins r²SCAN's Fermi level to the bulk's HSE06 band edges through the electrostatic potential in that middle, with spin–orbit coupling in the valence edge. It and the interface energy are means of the cell's two interfaces. The interface energy is against the bulk semiconductor and the strained contact, whose strain energy is the learned potential's, at the chemical potentials given, and against the pure element for any added atoms. A relaxation has settled once its forces are under 0.12 eV/Å and the next step promises under 0.03 eV, or once they are under 0.35 eV/Å and two steps have gained under 0.03 eV.", "check_against_measurements": {"summary": "The calculated electron barriers were compared with 84 published values, for cleanly laid metals and a few silicides on 16 semiconductors, and their difference between two semiconductors under one contact was 0.42 eV off (root mean square), or 0.38 eV without two partly finished cases. Diamond, SiC, GaN and ZnO were then set aside, as their barriers had been 0.6 to 1.2 eV off in separate checks of changing the contact, and on the other eleven it was 0.30 eV off, against 0.58 eV for predicting none, with barriers that were 0.16 eV too low on average, and nearly 0.4 eV on ZnS, ZnTe and CdTe. The difference between two contacts on one III–V crystal was worse than predicting none, and so was that between two nitrides or other such compounds on Si or Ge. On Ge, counting a later comparison, six of the seven contacts that were calculated under 0.35 eV measure 0.49 to 0.60. The ordered alloys, InAs, GaSb, AlSb, AlP, BP, BAs, BeTe, CdSe, the polar faces of CdS, compound contacts on any of these but Si and Ge, hole barriers, interface energies and the effect of changing the face are unchecked.", "properties": {"electron barrier": {"bar": "missed, with an error in a change of 0.42 eV, against a bar of 0.40 and 1.50 for predicting no change, once two partly finished cases are counted", "least_change_taken_as_resolved": "0.45 eV"}}, "failed": {"a barrier's change between two contacts on one III–V crystal": "an error in a change of 0.22 eV, against a bar of 0.40 and 0.17 for predicting no change", "a barrier's change between two nitrides or other such compounds on Si or Ge": "an error in a change of 0.36 eV, against a bar of 0.40 and 0.26 for predicting no change"}}, "notes": ["every interface is clean and at 0 K; the search lets the outer 3 to 4 Å of each crystal mix, which for a reactive metal can take up most or all of the contact, as that may be only 11 Å thick", "the search is short and can miss the lowest arrangement, and the barriers have no image lowering or band bending", "the k-mesh is shifted to leave out the zone's centre, so states at a band's very edge aren't sampled; a negative barrier means that the Fermi level lies in the band, and its size is rough", "VASP supplied the band edges' small steps from the k-mesh to the true extrema, and the spin–orbit shift"], "caution": "Some of these results are doubtful; see the notes after them.", "electron_barrier_eV": 0.54, "hole_barrier_eV": 1.72, "hse06_band_gap_eV": 2.26, "interface_energy_J_per_m2": 0.49, "values_are": "means over the cells", "cells_without_a_result": 0, "barrier_standard_error_eV": 0.1, "barrier_standard_error_is": "from the 0.14 eV by which such a contact's cells usually scatter", "chemical_potentials_against_the_elements_eV": {"Al": -0.75, "P": -0.75, "Zr": -1.07, "C": -1.07}, "cells": [{"contact_face": "(100)", "contact_strains_percent": [3.9, 3.9], "area_angstrom2": 59.9, "formula": "C25Al32P36Zr30", "electron_barrier_eV": 0.47, "hole_barrier_eV": 1.79, "interface_energy_J_per_m2": 0.52, "k_mesh": [4, 4, 1], "largest_force_eV_per_angstrom": 0.08, "relaxation_settled": true, "thickest_mixed_layer_angstrom": 0.0, "contact_atoms": 55, "contact_atoms_over_3.6_angstrom_from_the_semiconductors": 35, "structure_from_the_learned_potential": {"lattice_angstrom": [[7.738, 0.0, 0.0], [0.0, 7.738, 0.0], [2.374, -2.239, 36.164]], "species": ["Zr", "C", "Zr", "Zr", "Zr", "Zr", "C", "C", "C", "C", "C", "Zr", "Zr", "C", "Zr", "Zr", "Zr", "P", "P", "P", "P", "P", "Al", "Al", "Al", "Al", "P", "P", "P", "P", "Al", "Al", "Al", "Al", "P", "P", "P", "P", "Al", "Al", "Al", "Al", "P", "P", "P", "P", "Al", "Al", "Al", "Al", "P", "P", "P", "P", "Al", "Al", "Al", "Al", "P", "P", "P", "P", "Al", "Al", "Al", "Al", "P", "P", "P", "P", "Al", "Al", "Al", "Al", "P", "P", "P", "P", "Al", "Al", "Al", "Al", "P", "P", "P", "C", "Zr", "C", "Zr", "Zr", "Zr", "C", "Zr", "C", "C", "C", "Zr", "Zr", "C", "Zr", "Zr", "C", "Zr", "Zr", "Zr", "Zr", "Zr", "Zr", "C", "C", "C", "C", "C", "Zr", "Zr", "Zr", "Zr", "Zr", "C", "C", "C", "C", "C"], "cartesian_positions_angstrom": [[4.053, 5.351, -14.142], [1.771, 6.139, -14.066], [5.646, 2.249, -14.133], [7.231, 6.911, -14.132], [2.529, 0.745, -14.133], [0.983, 3.768, -14.123], [6.418, 4.547, -14.027], [3.314, 3.027, -14.017], [4.852, 7.697, -14.015], [0.222, 1.475, -13.996], [4.081, 5.417, -11.86], [6.36, 4.697, -11.882], [4.906, 7.547, -11.879], [7.187, 6.825, -11.851], [1.789, 6.128, -11.861], [3.337, 3.171, -11.812], [0.169, 1.328, -11.724], [0.945, 3.788, -11.307], [5.606, 2.248, -11.1], [2.592, 0.753, -11.073], [3.867, 5.205, -10.074], [7.494, 6.747, -10.07], [1.449, 1.861, -8.974], [6.494, 1.876, -8.872], [1.828, 5.848, -8.87], [5.751, 5.818, -8.711], [1.917, 3.828, -7.62], [5.886, 3.803, -7.538], [1.932, 0.027, -7.521], [5.744, 0.065, -7.484], [3.874, 3.847, -6.204], [3.834, 0.025, -6.12], [0.048, 3.866, -6.138], [-0.01, -0.004, -6.141], [3.869, 5.804, -4.788], [3.869, 1.935, -4.788], [0.0, 5.804, -4.788], [0.0, 1.935, -4.788], [5.804, 1.935, -3.42], [5.804, 5.804, -3.42], [1.935, 1.935, -3.42], [1.935, 5.804, -3.42], [5.804, 3.869, -2.052], [5.804, 0.0, -2.052], [1.935, 3.869, -2.052], [1.935, 0.0, -2.052], [0.0, 0.0, -0.684], [0.0, 3.869, -0.684], [3.869, 0.0, -0.684], [3.869, 3.869, -0.684], [0.0, 1.935, 0.684], [0.0, 5.804, 0.684], [3.869, 1.935, 0.684], [3.869, 5.804, 0.684], [1.935, 5.804, 2.052], [1.935, 1.935, 2.052], [5.804, 5.804, 2.052], [5.804, 1.935, 2.052], [1.935, 0.0, 3.42], [1.935, 3.869, 3.42], [5.804, 0.0, 3.42], [5.804, 3.869, 3.42], [3.869, 3.869, 4.788], [3.869, 0.0, 4.788], [7.738, 3.869, 4.788], [7.738, 0.0, 4.788], [3.914, 5.804, 6.119], [3.852, 1.934, 6.174], [7.732, 5.79, 6.201], [7.722, 1.947, 6.176], [2.009, 5.802, 7.459], [1.914, 1.999, 7.545], [5.786, 1.891, 7.54], [5.768, 5.776, 7.569], [1.921, 7.714, 8.795], [5.717, 3.809, 8.951], [2.106, 3.977, 8.944], [5.712, 7.699, 8.973], [0.031, 3.962, 10.036], [0.008, 7.568, 10.157], [3.719, 0.551, 10.226], [3.927, 3.36, 10.561], [0.752, 2.026, 11.204], [7.318, 5.533, 11.822], [2.592, 7.002, 12.221], [4.126, 3.863, 12.596], [4.952, 6.267, 12.866], [5.673, 0.802, 12.892], [6.37, 2.97, 12.886], [1.927, 4.521, 12.88], [3.434, 1.64, 12.906], [1.0, 2.343, 12.942], [0.14, 0.159, 13.001], [1.82, 4.679, 15.046], [4.916, 6.194, 15.062], [6.44, 3.152, 15.083], [4.166, 3.908, 15.167], [1.046, 2.347, 15.191], [3.36, 1.56, 15.136], [2.578, 6.999, 15.207], [5.636, 0.787, 15.212], [0.28, 7.732, 15.168], [7.24, 5.436, 15.243], [0.268, 0.038, 17.486], [4.9, 6.213, 17.467], [1.832, 4.655, 17.457], [6.456, 3.107, 17.458], [3.358, 1.577, 17.474], [4.133, 3.897, 17.429], [1.043, 2.343, 17.472], [5.684, 0.792, 17.476], [2.595, 6.978, 17.44], [7.23, 5.432, 17.426], [5.682, 0.8, 19.782], [2.59, 6.981, 19.773], [7.237, 5.429, 19.768], [4.14, 3.89, 19.762], [1.044, 2.355, 19.778], [1.816, 4.664, 19.763], [6.46, 3.119, 19.763], [3.364, 1.56, 19.797], [0.273, 0.01, 19.822], [4.912, 6.211, 19.803]]}, "structure_relaxed_in_r2scan": {"lattice_angstrom": [[7.738, 0.0, 0.0], [0.0, 7.738, 0.0], [2.369, -2.228, 36.161]], "species": ["Zr", "C", "Zr", "Zr", "Zr", "Zr", "C", "C", "C", "C", "C", "Zr", "Zr", "C", "Zr", "Zr", "Zr", "P", "P", "P", "P", "P", "Al", "Al", "Al", "Al", "P", "P", "P", "P", "Al", "Al", "Al", "Al", "P", "P", "P", "P", "Al", "Al", "Al", "Al", "P", "P", "P", "P", "Al", "Al", "Al", "Al", "P", "P", "P", "P", "Al", "Al", "Al", "Al", "P", "P", "P", "P", "Al", "Al", "Al", "Al", "P", "P", "P", "P", "Al", "Al", "Al", "Al", "P", "P", "P", "P", "Al", "Al", "Al", "Al", "P", "P", "P", "C", "Zr", "C", "Zr", "Zr", "Zr", "C", "Zr", "C", "C", "C", "Zr", "Zr", "C", "Zr", "Zr", "C", "Zr", "Zr", "Zr", "Zr", "Zr", "Zr", "C", "C", "C", "C", "C", "Zr", "Zr", "Zr", "Zr", "Zr", "C", "C", "C", "C", "C"], "cartesian_positions_angstrom": [[4.059, 5.35, -14.124], [1.776, 6.132, -14.07], [5.651, 2.24, -14.146], [7.244, 6.892, -14.121], [2.555, 0.735, -14.143], [0.982, 3.753, -14.133], [6.429, 4.539, -14.041], [3.317, 3.026, -14.015], [4.863, 7.691, -14.018], [0.237, 1.464, -14.007], [4.099, 5.401, -11.872], [6.363, 4.691, -11.885], [4.92, 7.531, -11.862], [7.177, 6.815, -11.86], [1.8, 6.116, -11.856], [3.358, 3.187, -11.796], [0.17, 1.288, -11.732], [0.967, 3.778, -11.326], [5.626, 2.235, -11.111], [2.581, 0.746, -11.069], [3.875, 5.245, -10.078], [7.493, 6.754, -10.07], [1.457, 1.871, -9.0], [6.499, 1.896, -8.896], [1.821, 5.846, -8.883], [5.756, 5.828, -8.723], [1.913, 3.826, -7.627], [5.871, 3.809, -7.536], [1.928, 0.024, -7.525], [5.754, 0.082, -7.494], [3.871, 3.851, -6.212], [3.837, 0.025, -6.136], [0.037, 3.867, -6.15], [-0.012, -0.006, -6.151], [3.869, 5.804, -4.788], [3.869, 1.935, -4.788], [0.0, 5.804, -4.788], [0.0, 1.935, -4.788], [5.804, 1.935, -3.42], [5.804, 5.804, -3.42], [1.935, 1.935, -3.42], [1.935, 5.804, -3.42], [5.804, 3.869, -2.052], [5.804, 0.0, -2.052], [1.935, 3.869, -2.052], [1.935, 0.0, -2.052], [0.0, 0.0, -0.684], [0.0, 3.869, -0.684], [3.869, 0.0, -0.684], [3.869, 3.869, -0.684], [0.0, 1.935, 0.684], [0.0, 5.804, 0.684], [3.869, 1.935, 0.684], [3.869, 5.804, 0.684], [1.935, 5.804, 2.052], [1.935, 1.935, 2.052], [5.804, 5.804, 2.052], [5.804, 1.935, 2.052], [1.935, 0.0, 3.42], [1.935, 3.869, 3.42], [5.804, 0.0, 3.42], [5.804, 3.869, 3.42], [3.869, 3.869, 4.788], [3.869, 0.0, 4.788], [7.738, 3.869, 4.788], [7.738, 0.0, 4.788], [3.904, 5.804, 6.113], [3.844, 1.934, 6.169], [7.731, 5.792, 6.194], [7.72, 1.946, 6.172], [2.006, 5.789, 7.482], [1.907, 2.002, 7.561], [5.78, 1.905, 7.542], [5.759, 5.788, 7.561], [1.926, 7.716, 8.801], [5.675, 3.834, 8.921], [2.076, 3.962, 8.979], [5.712, 7.71, 8.97], [-0.034, 3.99, 10.037], [0.008, 7.577, 10.149], [3.733, 0.553, 10.238], [3.954, 3.333, 10.572], [0.636, 2.038, 11.179], [7.32, 5.564, 11.797], [2.624, 7.003, 12.259], [4.128, 3.832, 12.589], [4.97, 6.265, 12.882], [5.682, 0.804, 12.917], [6.387, 2.959, 12.883], [1.94, 4.511, 12.861], [3.457, 1.628, 12.946], [1.008, 2.332, 12.911], [0.141, 0.158, 12.999], [1.838, 4.662, 15.03], [4.909, 6.203, 15.08], [6.444, 3.136, 15.098], [4.185, 3.915, 15.171], [1.038, 2.346, 15.159], [3.382, 1.562, 15.149], [2.594, 6.989, 15.21], [5.648, 0.785, 15.215], [0.297, 7.742, 15.158], [7.247, 5.438, 15.233], [0.276, 0.037, 17.484], [4.913, 6.21, 17.474], [1.841, 4.655, 17.463], [6.478, 3.104, 17.463], [3.368, 1.583, 17.471], [4.133, 3.9, 17.426], [1.042, 2.349, 17.457], [5.696, 0.8, 17.469], [2.602, 6.979, 17.437], [7.246, 5.435, 17.416], [5.694, 0.806, 19.767], [2.602, 6.979, 19.757], [7.244, 5.428, 19.747], [4.146, 3.891, 19.748], [1.05, 2.356, 19.752], [1.824, 4.658, 19.766], [6.472, 3.121, 19.773], [3.375, 1.566, 19.799], [0.274, 0.017, 19.812], [4.912, 6.216, 19.801]]}}, {"contact_face": "(111)", "contact_strains_percent": [-1.5, -5.2], "area_angstrom2": 44.9, "formula": "C20Al24P27Zr25", "electron_barrier_eV": 0.61, "hole_barrier_eV": 1.65, "interface_energy_J_per_m2": 0.46, "k_mesh": [6, 4, 1], "largest_force_eV_per_angstrom": 0.056, "relaxation_settled": true, "thickest_mixed_layer_angstrom": 0.0, "contact_atoms": 45, "contact_atoms_over_3.6_angstrom_from_the_semiconductors": 29, "structure_from_the_learned_potential": {"lattice_angstrom": [[3.869, 3.869, 0.0], [-7.738, 3.869, 0.0], [0.688, 1.463, 36.836]], "species": ["Zr", "Zr", "Zr", "Zr", "Zr", "C", "C", "C", "C", "C", "Zr", "Zr", "Zr", "Zr", "Zr", "P", "P", "P", "Al", "Al", "Al", "P", "P", "P", "Al", "Al", "Al", "P", "P", "P", "Al", "Al", "Al", "P", "P", "P", "Al", "Al", "Al", "P", "P", "P", "Al", "Al", "Al", "P", "P", "P", "Al", "Al", "Al", "P", "P", "P", "Al", "Al", "Al", "P", "P", "P", "Al", "Al", "Al", "P", "P", "P", "Zr", "Zr", "Zr", "Zr", "Zr", "C", "C", "C", "C", "C", "Zr", "Zr", "Zr", "Zr", "Zr", "C", "C", "C", "C", "C", "Zr", "Zr", "Zr", "Zr", "Zr", "C", "C", "C", "C", "C"], "cartesian_positions_angstrom": [[-2.164, 3.617, -15.002], [-5.261, 2.857, -14.989], [0.944, 4.389, -14.99], [-4.469, 5.954, -14.977], [0.17, 1.314, -14.974], [-3.469, 2.299, -13.577], [-2.683, 5.444, -13.502], [-0.336, 3.085, -13.494], [-5.751, 4.68, -13.468], [2.752, 3.907, -13.455], [-0.876, 4.891, -12.365], [-3.952, 4.099, -12.293], [-1.686, 1.835, -12.266], [-3.225, 7.261, -12.265], [1.472, 2.561, -12.253], [-3.763, 2.155, -10.278], [-3.992, 5.783, -10.267], [0.012, 1.682, -10.267], [-1.93, 5.842, -8.978], [-1.912, 1.925, -8.86], [1.902, 1.913, -8.833], [-1.903, 3.906, -7.572], [-5.805, 3.84, -7.513], [1.908, 3.866, -7.507], [-3.847, 3.869, -6.168], [-0.007, -0.006, -6.148], [-0.013, 3.878, -6.141], [-3.869, 5.804, -4.788], [0.0, 1.935, -4.788], [0.0, 5.804, -4.788], [-1.935, 1.935, -3.42], [-1.935, 5.804, -3.42], [-5.804, 5.804, -3.42], [-1.935, 3.869, -2.052], [-5.804, 3.869, -2.052], [1.935, 3.869, -2.052], [0.0, 0.0, -0.684], [0.0, 3.869, -0.684], [-3.869, 3.869, -0.684], [0.0, 1.935, 0.684], [0.0, 5.804, 0.684], [-3.869, 5.804, 0.684], [-1.935, 5.804, 2.052], [1.935, 1.935, 2.052], [-1.935, 1.935, 2.052], [-5.804, 3.869, 3.42], [1.935, 3.869, 3.42], [-1.935, 3.869, 3.42], [0.0, 3.869, 4.788], [-3.869, 3.869, 4.788], [0.0, 0.0, 4.788], [0.012, 5.804, 6.166], [-3.868, 5.809, 6.166], [-0.016, 1.929, 6.159], [1.918, 1.948, 7.507], [-1.921, 5.81, 7.519], [-1.934, 1.91, 7.552], [-5.799, 3.896, 8.876], [-1.905, 3.871, 8.887], [1.896, 3.834, 8.947], [-3.848, 3.907, 10.205], [-3.858, 7.713, 10.23], [-0.039, 3.867, 10.352], [-3.847, 2.063, 11.639], [-3.595, 5.793, 11.639], [-0.223, 1.825, 11.649], [-4.497, 4.336, 13.622], [-3.769, 7.492, 13.634], [-1.455, 5.16, 13.636], [-2.163, 2.02, 13.662], [0.911, 2.816, 13.731], [-5.842, 3.054, 14.825], [-2.746, 3.819, 14.836], [-5.02, 6.143, 14.861], [0.362, 4.619, 14.872], [-0.362, 1.538, 14.944], [-3.246, 5.638, 16.342], [-4.017, 2.538, 16.343], [-6.32, 4.863, 16.357], [-0.92, 3.33, 16.357], [2.19, 4.102, 16.37], [0.881, 2.793, 17.707], [-3.761, 7.433, 17.703], [-1.445, 5.118, 17.701], [-2.22, 2.018, 17.702], [-4.531, 4.337, 17.702], [-2.741, 3.817, 19.097], [0.357, 4.592, 19.101], [-5.059, 6.14, 19.104], [-5.834, 3.044, 19.098], [-0.415, 1.498, 19.104], [-0.937, 3.292, 20.501], [2.158, 4.061, 20.502], [-3.262, 5.62, 20.503], [-4.036, 2.518, 20.497], [-6.362, 4.844, 20.502]]}, "structure_relaxed_in_r2scan": {"lattice_angstrom": [[3.869, 3.869, 0.0], [-7.738, 3.869, 0.0], [0.69, 1.462, 36.771]], "species": ["Zr", "Zr", "Zr", "Zr", "Zr", "C", "C", "C", "C", "C", "Zr", "Zr", "Zr", "Zr", "Zr", "P", "P", "P", "Al", "Al", "Al", "P", "P", "P", "Al", "Al", "Al", "P", "P", "P", "Al", "Al", "Al", "P", "P", "P", "Al", "Al", "Al", "P", "P", "P", "Al", "Al", "Al", "P", "P", "P", "Al", "Al", "Al", "P", "P", "P", "Al", "Al", "Al", "P", "P", "P", "Al", "Al", "Al", "P", "P", "P", "Zr", "Zr", "Zr", "Zr", "Zr", "C", "C", "C", "C", "C", "Zr", "Zr", "Zr", "Zr", "Zr", "C", "C", "C", "C", "C", "Zr", "Zr", "Zr", "Zr", "Zr", "C", "C", "C", "C", "C"], "cartesian_positions_angstrom": [[-2.16, 3.628, -14.986], [-5.258, 2.853, -14.993], [0.932, 4.408, -14.982], [-4.478, 5.951, -14.978], [0.156, 1.316, -14.975], [-3.478, 2.301, -13.554], [-2.69, 5.447, -13.503], [-0.351, 3.099, -13.502], [-5.752, 4.709, -13.44], [2.766, 3.916, -13.431], [-0.88, 4.903, -12.351], [-3.954, 4.108, -12.277], [-1.688, 1.857, -12.249], [-3.229, 7.257, -12.265], [1.451, 2.566, -12.257], [-3.752, 2.169, -10.267], [-4.002, 5.799, -10.251], [0.019, 1.683, -10.26], [-1.921, 5.818, -9.0], [-1.895, 1.922, -8.866], [1.888, 1.907, -8.827], [-1.904, 3.898, -7.568], [-5.805, 3.822, -7.523], [1.914, 3.863, -7.505], [-3.849, 3.866, -6.178], [-0.002, -0.008, -6.155], [-0.013, 3.878, -6.148], [-3.869, 5.804, -4.788], [0.0, 1.935, -4.788], [0.0, 5.804, -4.788], [-1.935, 1.935, -3.42], [-1.935, 5.804, -3.42], [-5.804, 5.804, -3.42], [-1.935, 3.869, -2.052], [-5.804, 3.869, -2.052], [1.935, 3.869, -2.052], [0.0, 0.0, -0.684], [0.0, 3.869, -0.684], [-3.869, 3.869, -0.684], [0.0, 1.935, 0.684], [0.0, 5.804, 0.684], [-3.869, 5.804, 0.684], [-1.935, 5.804, 2.052], [1.935, 1.935, 2.052], [-1.935, 1.935, 2.052], [-5.804, 3.869, 3.42], [1.935, 3.869, 3.42], [-1.935, 3.869, 3.42], [0.0, 3.869, 4.788], [-3.869, 3.869, 4.788], [0.0, 0.0, 4.788], [0.019, 5.804, 6.164], [-3.861, 5.806, 6.165], [-0.012, 1.93, 6.157], [1.923, 1.944, 7.514], [-1.913, 5.804, 7.528], [-1.926, 1.912, 7.564], [-5.792, 3.89, 8.879], [-1.88, 3.87, 8.904], [1.909, 3.832, 8.944], [-3.836, 3.915, 10.206], [-3.852, 7.692, 10.242], [-0.005, 3.853, 10.38], [-3.857, 2.064, 11.633], [-3.603, 5.783, 11.64], [-0.213, 1.809, 11.647], [-4.503, 4.359, 13.634], [-3.788, 7.504, 13.628], [-1.454, 5.168, 13.651], [-2.18, 2.016, 13.665], [0.898, 2.821, 13.734], [-5.854, 3.044, 14.812], [-2.773, 3.82, 14.823], [-5.038, 6.156, 14.88], [0.358, 4.633, 14.891], [-0.368, 1.548, 14.939], [-3.253, 5.652, 16.356], [-4.017, 2.549, 16.363], [-6.34, 4.874, 16.367], [-0.921, 3.324, 16.375], [2.175, 4.097, 16.372], [0.874, 2.797, 17.7], [-3.766, 7.437, 17.686], [-1.454, 5.119, 17.679], [-2.229, 2.029, 17.687], [-4.544, 4.346, 17.683], [-2.742, 3.826, 19.074], [0.35, 4.597, 19.079], [-5.069, 6.142, 19.077], [-5.838, 3.05, 19.075], [-0.427, 1.497, 19.083], [-0.94, 3.294, 20.471], [2.152, 4.073, 20.476], [-3.272, 5.626, 20.47], [-4.041, 2.525, 20.456], [-6.363, 4.849, 20.476]]}}], "notes_on_the_results": {"notes": ["in cells 1 and 2 the two interfaces together are rich in the semiconductor's anions, as the search could choose among a face's endings and add atoms; a real contact with fewer to draw on could have another barrier", "the chemical potentials given are in the middle of the range that the two crystals allow; the search could add or remove atoms at those, as if from a reservoir, and the interface energy includes what that gained; had the two crystals been their only source, with pure elements left over, the same cells would give about 1.7 J/m², or less if those elements reacted in turn"]}, "run_times": ["structure search with the learned potential PET-MAD, 4 runs (96 to 204 atoms): 360 to 867 s each on 16 vCPUs (AMD EPYC, Intel Xeon).", "r²SCAN relaxation in our DFT code, 2 runs (96 to 123 atoms): 47 to 120 s each on 16 vCPUs (AMD EPYC, Intel Xeon).", "r²SCAN single point in our DFT code (123 atoms): 335 s on 16 vCPUs (Intel Xeon).", "r²SCAN single point in our DFT code (96 atoms): 126 s on 16 vCPUs (AMD EPYC)."]}